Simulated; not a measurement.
{"formula": "YCuSe2", "space_group": "C2/m", "property": "point defect", "of": {"defect": "Cu on Y's site"}, "method": {"name": "r²SCAN supercell at one k-point, searched from several starting structures in PBEsol, corrected for its size, and set against HSE06's band edges", "program": "VASP 6.6.1, with our DFT code for the band edges and the permittivity, and pydefect 0.10.1 for the correction"}, "notes": ["Charges from 0 to −4 were calculated, in a supercell of 48 atoms whose images lie 9.6 Å apart. There, at one mean-value k-point, away from Γ, VASP relaxed 16 defect structures with PBEsol, and then, with r²SCAN, the best at each charge that the defect held. A relaxation stops, often at its first step in the second functional, once it is predicted to gain under 4 meV more in the first or 8 meV in the second, and that gain is counted. One that runs out of steps may have up to 50 meV left. The size correction (after Kumagai and Oba) uses a static permittivity of 11.2 to 15.9 by axis.", "Where Cu has a partly filled d or f shell, its levels are less sure, since r²SCAN misplaces such a shell.", "The remaining notes are on the crystal's structure and ground state.", "r²SCAN puts Cu's and Ag's filled d levels too high, so such a compound's gap is typically 0.6 to 1.1 eV too narrow, and can close."], "caution": "Some of these results are doubtful; see the notes after them.", "structure": {"cell": {"a": 14.556, "b": 4.07, "c": 7.088, "beta": 117.98}, "sites": [["Y", "4i", 0.2496, 0, 0.255], ["Cu", "4i", 0.0642, 0, 0.4056], ["Se", "4i", 0.1267, 0, 0.7954], ["Se", "4i", 0.3805, 0, 0.7058]], "relaxed_in": "r²SCAN", "starting_structure": "a guess, made by putting other elements into another crystal's structure, and relaxing or resizing it with learned potentials"}, "values": {"host_band_gap_eV": 1.97, "stable_charges": [0, -1, -2], "further_charges_may_be_stable": true, "transition_levels": [{"charges": "0/-1", "above_valence_band_eV": null, "below_conduction_band_eV": null}, {"charges": "-1/-2", "above_valence_band_eV": 0.69, "below_conduction_band_eV": 1.28}], "formation_energy_with_fermi_level_at_valence_band_top_eV": {"0": null, "-1": 1.69, "-2": 2.38}, "formation_energy_with_fermi_level_in_mid_gap_eV": 0.41, "growth_for_these_energies": {"favours_the_defect": "most", "chemical_potentials_from_elements_at_0_K_eV": {"Cu": 0.0, "Y": -4.78}, "in_equilibrium_with": ["elemental Cu", "solid Cu₃Se₂ from the Materials Project", "solid Y₂Se₃ from the Materials Project"]}, "unpaired_electrons": {"-1": 1, "-2": 0}}, "ground_state": {"method": "r²SCAN", "program": "our DFT code", "energy_above_hull_meV_per_atom": 3, "magnetic_order": "none"}, "notes_on_the_results": {"notes": ["Aligned by the mean electrostatic potential, HSE06's valence-band top lies 0.46 eV below r²SCAN's, and its conduction-band bottom 0.09 eV above r²SCAN's, whose gap is 1.42 eV with the supercell's settings. Unless it is said below, a deep level stays put while those edges move, so its depth changes by that edge's shift.", "The level (0/−1) isn't given: a further hole may well be held like the one before it, but this method can't show how deeply. It isn't known whether the defect can turn positive.", "At a charge of −2, it has 3 Se at 2.41 Å and 2 Cu at 2.53 Å, where Y had 6 Se at 2.85 to 2.89 Å and 3 Cu at 3.34 Å (of which 1 Cu is now 4.44 Å away and 3 Se are now 3.86 to 3.95 Å away), and lies 1.5 Å off the site. At a charge of −1, with one unpaired electron and 46% of the atoms' spin on three Cu and one Se, it has 3 Se at 2.37 to 2.40 Å and 2 Cu at 2.52 Å, where Y had 6 Se at 2.85 to 2.89 Å and 3 Cu at 3.34 Å (of which 1 Cu is now 4.45 Å away and 3 Se are now 3.84 to 3.93 Å away), and lies 1.5 Å off the site.", "These energies put the crystal 3 meV per atom above its competing phases of other formulas, which is within the functional's error, so it is taken as level with them, which narrows the chemical potentials' range or fixes them.", "The following capture's numbers are only for information, and aren't settled, since its level may in truth be shallow. At a charge of −1 the defect can capture an electron from the conduction-band bottom, which frees 1.28 eV. The atoms then move, by 1.2 amu^½ Å in mass-weighted distance, and give 0.15 eV to phonons, so the emission peaks at 1.13 eV. Of that relaxation, 0.10 eV is the correction for the cell's size, mostly for the ions' polarisation beyond it. The motion and its forces are only those within the cell. They relax too little within the cell for the phonons' energy to be told from noise, but by a classical estimate the band is 0.21 eV wide at half its height at 300 K. As it came, that energy is 23 meV, for a Huang–Rhys factor of 6.7, which is only for information. The two states' parabolas cross 2.0 eV up, which is the classical barrier to capture without light. Any error in HSE06's gap passes into these energies.", "These further numbers aren't settled. By r²SCAN's own states, at 0, −1 and −2, (0/−1) lies 0.49 eV inside the valence band. A carrier in a wide orbital is counted from its band edge there, and moves with it from r²SCAN to HSE06. The energy of so spread a hole depends on the cell. At its one k-point, the perfect crystal's highest filled level lies 0.22 eV below the valence-band top.", "These numbers aren't settled, and are only for information. With the Fermi level at the valence-band top, the formation energy came out at 1.65 eV or less at a charge of 0. A bound isn't a run's energy, but that of the next charge with a weakly bound carrier added.", "With the Fermi level less than 0.78 eV below the conduction-band bottom its energy is below zero, so it would form until it had pushed the Fermi level back.", "The depth of the level (−1/−2) is nearly all the valence-band top's move to HSE06's and the size correction, so it may in truth be shallow. Only the nearest neighbours are listed, so longer bonds may be left out."], "on_the_method": {"known_error": "This sort of defect wasn't checked systematically, but donors' levels deeper than 0.1 eV were 0.4 eV from measured ones on average, and anion vacancies' 0.6 eV; formation energies were 0.5 eV off for Schottky and Frenkel pairs, nearly all in halides, and a like calculation of neutral oxygen vacancies was 0.8 eV off."}}, "run_times": {"this_property": ["Our DFT code, r²SCAN single point (8 atoms, 48 k-points): 8 s on 4 vCPUs (Intel Xeon).", "Our DFT code, HSE06 single point with band energies (8 atoms, 108 k-points, bands at 2 k-points): 66 s on 16 vCPUs (AMD EPYC).", "Our DFT code, r²SCAN single point with band energies (8 atoms, 108 k-points, bands at 4 k-points): 11 s on 4 vCPUs (Intel Xeon).", "Our DFT code, r²SCAN DFPT Γ-point phonons, permittivity and Born charges with their ground state (8 atoms, 135 k-points, further k-points of its own for the field's response): 59 s on 16 vCPUs (AMD EPYC).", "pydefect, finite-size charge corrections, 22 runs: 2 to 4 s each on 4 vCPUs, summing to 52 s.", "Its runs, timed or not, include those on the perfect crystal, and any on an element, but not those behind its hull of competing phases."]}}